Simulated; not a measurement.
{"series": "CCHCHCCHC* → CHCCHCHC* + C*, on the clean faces of conductors", "what_changes": "the face", "about": "These values are gathered from the members' own records, and the series may have further members that aren't given here. A pair of members is compared in the methods that have both. The methods disagree on it if two put it in opposite orders, each by more than any stated margin, and it's otherwise too close to tell if one is within that margin. Signs are counted likewise. A percentage is null where the mean size is within the margin. Agreement between methods doesn't show that they're right.", "quantities": [{"quantity": "the reaction's energy, in eV", "methods_and_checks": ["Plane-wave PAW DFT. rev-vdW-DF2 made the structures and vibrations, from starts that learned potentials proposed, and r²SCAN+rVV10, optB88-vdW and RPBE are single points on those structures. optB88-vdW is close kin to rev-vdW-DF2, so their agreement shows little, and RPBE has no dispersion, so it binds large fragments too weakly. A star marks what is adsorbed. Each fragment is alone in its cell on a clean face, where a film that grows is crowded and rough. Energies are electronic, with no zero-point energy unless they say so. Against 9 binding energies of H, O and small molecules on Ru, Rh and Ir, derived from measurements, the mean absolute error was 0.33 eV (29% of the mean size) in rev-vdW-DF2, 0.49 (43%) in r²SCAN+rVV10, 0.33 (29%) in optB88-vdW and 0.29 (25%) in RPBE. In rev-vdW-DF2, all of them were too strong. RPBE's error is mostly that of NH₃ and two alkanes, which it binds too weakly or not at all. In rev-vdW-DF2, 7 differences between them of over 0.2 eV (0.61 on average) were 25% off, and 100% had the right sign. So rev-vdW-DF2 missed our pass mark (0.2 eV and 25%, with differences under 50% off and 85% right in sign). Trends between faces are barely tested. No measured case had a halogen, a precursor or a large ligand, or was on Mo or a compound."], "members": [{"member": "C49-TiSi₂(021)", "rev-vdW-DF2": -0.23, "r²SCAN+rVV10": -0.23, "optB88-vdW": -0.21, "RPBE": -0.05}, {"member": "Ir(111)", "rev-vdW-DF2": 0.17, "r²SCAN+rVV10": 0.1, "optB88-vdW": 0.2, "RPBE": 0.21}, {"member": "Rh(111)", "rev-vdW-DF2": 0.24, "r²SCAN+rVV10": 0.23, "optB88-vdW": 0.16, "RPBE": 0.08}, {"member": "Ru(10-11)", "rev-vdW-DF2": -0.06, "r²SCAN+rVV10": -0.14, "optB88-vdW": 0.0, "RPBE": -0.02}, {"member": "tetragonal MoSi₂(110)", "rev-vdW-DF2": 0.15, "r²SCAN+rVV10": -0.01, "optB88-vdW": 0.2, "RPBE": 0.35}], "agreement": {"margin": 0.05, "all methods but RPBE": {"on_each_member's_sign": {"agree": 3, "disagree": 0, "too_close_to_tell": 2}, "on_each_pair's_order": {"agree": 7, "disagree": 0, "too_close_to_tell": 3}}, "all methods": {"on_each_member's_sign": {"agree": 2, "disagree": 0, "too_close_to_tell": 3}, "on_each_pair's_order": {"agree": 6, "disagree": 3, "too_close_to_tell": 1}}, "r²SCAN+rVV10 against rev-vdW-DF2": {"on_each_member's_sign": {"agree": 4, "disagree": 0, "too_close_to_tell": 1}, "on_each_pair's_order": {"agree": 9, "disagree": 0, "too_close_to_tell": 1}, "mean_difference": -0.064, "mean_absolute_difference_as_percent_of_the_mean_size": 37.6, "mean_absolute_difference_in_changes_between_members_as_percent_of_their_mean_size": 33.3}, "optB88-vdW against rev-vdW-DF2": {"on_each_member's_sign": {"agree": 4, "disagree": 0, "too_close_to_tell": 1}, "on_each_pair's_order": {"agree": 7, "disagree": 0, "too_close_to_tell": 3}, "mean_difference": 0.016, "mean_absolute_difference_as_percent_of_the_mean_size": 28.2, "mean_absolute_difference_in_changes_between_members_as_percent_of_their_mean_size": 26.5}, "RPBE against rev-vdW-DF2": {"on_each_member's_sign": {"agree": 3, "disagree": 0, "too_close_to_tell": 2}, "on_each_pair's_order": {"agree": 6, "disagree": 2, "too_close_to_tell": 2}, "mean_difference": 0.06, "mean_absolute_difference_as_percent_of_the_mean_size": 72.9, "mean_absolute_difference_in_changes_between_members_as_percent_of_their_mean_size": 73.5}}}, {"quantity": "the barrier, as the rise from the reactants to the highest of them, the top and the products, in eV", "methods_and_checks": ["Plane-wave PAW DFT. rev-vdW-DF2 made the structures and vibrations, from starts that learned potentials proposed, and r²SCAN+rVV10, optB88-vdW and RPBE are single points on those structures. optB88-vdW is close kin to rev-vdW-DF2, so their agreement shows little, and RPBE has no dispersion, so it binds large fragments too weakly. A star marks what is adsorbed. Each fragment is alone in its cell on a clean face, where a film that grows is crowded and rough. Energies are electronic, with no zero-point energy unless they say so. Against 15 barriers of small molecules on Ru, Rh, Ir and NiAl, derived from measurements (three are those of functionals that match molecular beams, one of them RPBE), the mean absolute error was 0.41 eV (46% of the mean size) in rev-vdW-DF2, 0.50 (55%) in r²SCAN+rVV10, 0.35 (39%) in optB88-vdW and 0.16 (18%) in RPBE. On average rev-vdW-DF2 put the 7 from the gas 0.56 eV (77%) too low, the 5 splittings on the surface 0.29 eV (31%) too low and the 3 recombinations 0.28 eV (22%) too high. In rev-vdW-DF2, 29 differences between them of over 0.2 eV (0.87 on average) were 58% off, and 86% had the right sign. So rev-vdW-DF2 missed our pass mark (0.2 eV and 25%, with differences under 50% off and 85% right in sign). RPBE met it. Trends between faces are barely tested. No measured case had a halogen, a precursor or a large ligand, or was on Mo or a silicide."], "members": [{"member": "C49-TiSi₂(021)", "rev-vdW-DF2": 1.58, "r²SCAN+rVV10": 1.66, "optB88-vdW": 1.67, "RPBE": 1.7}, {"member": "Ir(111)", "rev-vdW-DF2": 1.29, "r²SCAN+rVV10": 1.31, "optB88-vdW": 1.27, "RPBE": 1.31}, {"member": "Rh(111)", "rev-vdW-DF2": 1.34, "r²SCAN+rVV10": 1.43, "optB88-vdW": 1.23, "RPBE": 1.16}, {"member": "Ru(10-11)", "rev-vdW-DF2": 1.31, "r²SCAN+rVV10": 1.35, "optB88-vdW": 1.32, "RPBE": 1.3}, {"member": "tetragonal MoSi₂(110)", "rev-vdW-DF2": 1.75, "r²SCAN+rVV10": 1.74, "optB88-vdW": 1.76, "RPBE": 1.91}], "agreement": {"margin": 0.05, "all methods but RPBE": {"on_each_member's_sign": {"agree": 5, "disagree": 0}, "on_each_pair's_order": {"agree": 7, "disagree": 1, "too_close_to_tell": 2}}, "all methods": {"on_each_member's_sign": {"agree": 5, "disagree": 0}, "on_each_pair's_order": {"agree": 7, "disagree": 2, "too_close_to_tell": 1}}, "r²SCAN+rVV10 against rev-vdW-DF2": {"on_each_member's_sign": {"agree": 5, "disagree": 0}, "on_each_pair's_order": {"agree": 7, "disagree": 0, "too_close_to_tell": 3}, "mean_difference": 0.044, "mean_absolute_difference_as_percent_of_the_mean_size": 3.3, "mean_absolute_difference_in_changes_between_members_as_percent_of_their_mean_size": 21.8}, "optB88-vdW against rev-vdW-DF2": {"on_each_member's_sign": {"agree": 5, "disagree": 0}, "on_each_pair's_order": {"agree": 7, "disagree": 0, "too_close_to_tell": 3}, "mean_difference": -0.004, "mean_absolute_difference_as_percent_of_the_mean_size": 3.3, "mean_absolute_difference_in_changes_between_members_as_percent_of_their_mean_size": 36.1}, "RPBE against rev-vdW-DF2": {"on_each_member's_sign": {"agree": 5, "disagree": 0}, "on_each_pair's_order": {"agree": 7, "disagree": 0, "too_close_to_tell": 3}, "mean_difference": 0.022, "mean_absolute_difference_as_percent_of_the_mean_size": 6.7, "mean_absolute_difference_in_changes_between_members_as_percent_of_their_mean_size": 68.1}}}]}